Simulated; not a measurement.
{"formula": "KTaBr6", "space_group": "F-43m", "property": "Bader charges", "method": {"name": "r²SCAN+rVV10, with Bader's analysis of the density", "program": "our DFT code", "known_error": "In our tests on over 100 crystals, our DFT code's and VASP's mean charges of an element differed by 0.01 e in the median, and by about 0.3 e at most, in perchlorates, where our DFT code's match a calculation with all the electrons."}, "notes": ["A Bader charge is not an oxidation state: in a salt it's usually smaller, and in an alloy it also counts how the atoms share the space.", "Our own script averages the atoms' charges, and gives any maximum of the density on a bond between two like atoms of a non-metal or metalloid to those atoms.", "The values leave out spin–orbit coupling.", "The remaining notes are on the crystal's structure and ground state.", "The gap of a halide in r²SCAN+rVV10 is typically 25 to 35% too narrow, by our tests.", "With spin–orbit coupling a gap in r²SCAN+rVV10 is usually too narrow, so it needn't be nearer the real one than the gap without."], "caution": "The crystal's structure or ground state is in some doubt; see the notes after the results.", "structure": {"cell": {"a": 10.346}, "sites": [["K", "4a", 0, 0, 0], ["Ta", "4c", 0.25, 0.25, 0.25], ["Br", "24g", 0.0068, 0.25, 0.25]], "relaxed_in": "r²SCAN+rVV10", "starting_structure": "a calculated one, made by putting other elements into a structure from the Materials Project or the Crystallography Open Database and relaxing it with the learned potential PET-OMat"}, "values": {"mean_charges_e": {"K": 0.89, "Ta": 2.33, "Br": -0.54}, "mean_basin_volumes_Å3": {"K": 23.3, "Ta": 12.0, "Br": 37.4}}, "ground_state": {"method": "r²SCAN+rVV10", "program": "our DFT code", "energy_above_hull_meV_per_atom": 26, "magnetic_order": "none"}, "notes_on_the_results": {"notes": ["The basins leave out 6% of the cell, where the density is under 0.001 electrons per bohr³.", "The remaining notes are on the crystal's structure and ground state.", "The crystal's relaxation began in space group R3m with 8 atoms in the primitive cell, and ended within 0.03 Å of the higher symmetry of space group F-43m.", "The crystal lies 26 meV per atom above another structure of this formula, one built by analogy with a form of KTaCl₆, in space group C2/c."]}, "run_times": {"this_property": ["Our DFT code, r²SCAN+rVV10 single point with Bader charges (8 atoms, 5×5×5 k-mesh): 41 s on 4 vCPUs (Intel Xeon)."]}}